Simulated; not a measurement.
{"formula": "KTb2CuS4", "space_group": "Cmcm", "property": "surface energy and band edges", "of": {"face": "(1 0 0)", "termination": "KTb2CuS4, with KTb2CuS4 at 1.98 Å beneath it as cut"}, "method": {"name": "r²SCAN on a slab, with HSE06 for the band edges that are marked so", "program": "our DFT code", "known_error": "In our tests on ten faces, ionisation energies were on average 0.4 eV off in HSE06 and 0.8 in r²SCAN, and up to 1.1 and 1.7 too low (MgO), and seven faces' affinities 0.3 and 0.4 eV off on average, and up to 0.9 and 1.2; the surface energy is untested."}, "notes": ["The band edges leave out the 4f levels of Tb, which may really lie in the gap and set the ionisation energy or the affinity.", "The slab is bare and stoichiometric. A learned potential (PET-OMat) chose its cut and starting positions, from which r²SCAN relaxed it, with its middle held. A reconstruction may have been missed.", "The remaining notes are on the crystal's structure and ground state.", "Tb is calculated as trivalent, with its 4f electrons held in the core, so their moment and levels are left out. Its PAW file is pslibrary's, regenerated with an added f projector that was set by agreement with VASP.", "r²SCAN puts Cu's and Ag's filled d levels too high, so such a compound's gap is typically 0.6 to 1.1 eV too narrow, and can close."], "values": {"surface_energy_J_per_m2": 0.87, "ionisation_energy_eV": 4.48, "electron_affinity_eV": 3.33, "ionisation_energy_hse06_eV": 5.08, "electron_affinity_hse06_eV": 3.19, "gap_at_face_eV": 1.15, "tensile_surface_stress_averaged_over_directions_N_per_m": 0.3, "outer_atoms_move_out_from_slab_middle_A": {"K": 0.13, "Cu": -0.36, "S": {"least": -0.16, "greatest": 0.3}, "Tb": -0.27}}, "structure": {"cell": {"a": 3.96, "b": 13.501, "c": 13.713}, "sites": [["K", "4c", 0, 0.1085, 0.25], ["Tb", "8f", 0, 0.3655, 0.0628], ["Cu", "4c", 0, 0.8369, 0.25], ["S", "4a", 0, 0, 0], ["S", "4c", 0, 0.4303, 0.25], ["S", "8f", 0, 0.2632, 0.6121]], "relaxed_in": "r²SCAN", "starting_structure": "a measured one from the Crystallography Open Database", "slab": {"atoms": 144, "thickness_A": 17.8, "surface_cell": {"a": 13.5, "b": 13.71, "gamma": 90.0}}}, "ground_state": {"method": "r²SCAN", "program": "our DFT code", "energy_above_hull_meV_per_atom": 0, "magnetic_order_without_4f_moments": "none"}, "notes_on_the_results": {"notes": ["The cut breaks 8.6 Tb–S (2.72 to 2.82 Å), 6.5 K–S (3.12 to 3.24 Å) and 2.2 Cu–S (2.35 Å) bonds per nm², besides 4.3 Tb–Cu (3.26 Å) contacts, for the two new faces together."]}, "run_times": {"this_property": ["The learned potential PET-OMat, first guess at the structure, which DFT may not use (16 atoms): 8 s on 4 vCPUs (AMD EPYC).", "The learned potential PET-OMat, screening and relaxations of candidate slabs, 4 runs (at most 128 atoms): from 42 s (1 face) to 6.6 min (14 faces) on 16 vCPUs, summing to 9.7 min.", "Our DFT code, r²SCAN single point, 14 runs: from 24 s (96 atoms, 1 k-point, cell with vacuum) to 6.2 min (80 atoms, 42 k-points, cell with vacuum) on 16 vCPUs, summing to 24 min.", "Our DFT code, r²SCAN single point, 7 runs: from 28 s (16 atoms, 8 k-points, cell with vacuum) to 1.9 min (32 atoms, 10 k-points, cell with vacuum) on 4 vCPUs (Intel Xeon), summing to 7.4 min.", "Our DFT code, r²SCAN relaxation in a fixed cell, 8 runs (cell with vacuum): from 23 s (16 atoms, 15 k-points, 5 steps) to 5.6 min (80 atoms, 12 k-points, 7 steps) on 16 vCPUs (Intel Xeon), summing to 17 min.", "Our DFT code, r²SCAN single point with band energies, 4 runs (cell with vacuum): from 83 s (32 atoms, 18 k-points, bands at 32 k-points) to 5.0 min (80 atoms, 16 k-points, bands at 15 k-points) on 16 vCPUs (Intel Xeon), summing to 15 min.", "Our DFT code, r²SCAN single point with band energies, 2 runs (16 atoms, bands at 1 k-point): 27 s (24 k-points) and 37 s (40 k-points) on 4 vCPUs (Intel Xeon).", "Our DFT code, HSE06 single point, 5 runs: from 2.1 min (16 atoms, 40 k-points) to 41 min (48 atoms, 5 k-points, cell with vacuum) on 16 vCPUs (Intel Xeon), summing to 99 min.", "Together these used 44 vCPU-hours.", "These runs were for 4 cuts of its faces together."]}}